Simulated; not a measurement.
{"formula": "BaAgScSe3", "space_group": "P2_1/m", "property": "point defect", "of": {"defect": "La on Ba's site"}, "method": {"name": "HSE06 supercell at one k-point, with the atoms held where r²SCAN+rVV10 left them after a search in PBEsol, and corrected for its size", "program": "VASP 6.6.1, with our DFT code for the band gap and the permittivities, and pydefect 0.10.1 for the correction"}, "notes": ["Charges from +1 to −1 were calculated, in a supercell of 48 atoms whose images lie 10.5 Å apart. There, at one mean-value k-point, away from Γ, VASP relaxed ten defect structures with PBEsol, and then, with r²SCAN+rVV10, the best at each charge that the defect held. A relaxation stops, often at its first step in the second functional, once it is predicted to gain under 4 meV more in the first or 8 meV in the second, and that gain is counted. One that runs out of steps may have up to 50 meV left. The size correction (after Kumagai and Oba) uses a static permittivity of 13.0 to 18.9 by axis.", "Only the nearest neighbours are listed, so longer bonds may be left out.", "A shallow level's depth isn't the hybrid's own, since the model takes its mass and permittivity from the study in r²SCAN.", "The remaining notes are on the crystal's structure and ground state.", "r²SCAN+rVV10 puts Cu's and Ag's filled d levels too high, so such a compound's gap is typically 0.6 to 1.1 eV too narrow, and can close."], "caution": "Some of these results are doubtful; see the notes after them.", "values": {"host_band_gap_eV": 1.41, "stable_charges": [1, 0], "transition_levels": [{"charges": "+1/0", "above_valence_band_eV": 1.39, "below_conduction_band_eV": 0.03, "kind": "shallow donor"}]}, "structure": {"cell": {"a": 8.223, "b": 4.133, "c": 9.457, "beta": 107.6}, "sites": [["Ag", "2e", 0.0871, 0.25, 0.0933], ["Ba", "2e", 0.2249, 0.25, 0.7607], ["Sc", "2e", 0.6813, 0.25, 0.6533], ["Se", "2e", 0.1038, 0.25, 0.3732], ["Se", "2e", 0.544, 0.25, 0.3568], ["Se", "2e", 0.7278, 0.25, 0.9533]], "relaxed_in": "r²SCAN+rVV10", "starting_structure": "a calculated one from the Alexandria database"}, "ground_state": {"method": "r²SCAN+rVV10", "program": "our DFT code", "energy_above_hull_meV_per_atom": 0, "magnetic_order": "none"}, "notes_on_the_results": {"notes": ["VASP then ran HSE06 on two of the defect's structures and on the perfect cell, with the atoms held. Those are the states that were stable in r²SCAN or might become so, with any other spin that lay lowest in PBEsol but that neither of the two could hold, and the hybrid hasn't tested any other charge. The valence-band top is the perfect cell's highest level, moved by r²SCAN's step from its k-point to the true top, and the gap of 1.4 eV is HSE06's by our DFT code.", "As the Fermi level rises through the gap, the defect's charge goes from +1 to 0. (+1/0) is shallow: no deeper state of its electron was found, and a hydrogen-like model with a calculated band mass of 0.52 free-electron masses binds it by roughly 0.026 eV. No negative state was found to be stable in the gap.", "Counting from the valence-band top, the study from r²SCAN+rVV10's energies, in the same gap, has (+1/0) shallow, about 0.026 eV from the conduction-band bottom by a hydrogen-like model.", "At a charge of +1, it has 7 Se at 3.11 to 3.37 Å and 3 Ag at 3.62 to 3.79 Å, where Ba had 7 Se at 3.22 to 3.49 Å and 3 Ag at 3.65 to 3.86 Å.", "In HSE06 some of the charge is in a band at a charge of 0, so that state is left out.", "Where La has a partly filled d or f shell, its levels are less sure, since its structures and spins come from semilocal functionals, and a hybrid too can misplace such a shell. At a charge of −1 the extra electrons spread widely from each of the search's usual starting structures that settled in PBEsol, whose conduction band lies too low. So four distorted starting structures were relaxed again at a k-point where that band lies 0.34 eV higher. None gave a settled structure with those electrons localised in the gap. A DX centre isn't ruled out.", "These further numbers aren't settled. A state at a charge of 0 isn't counted, since some of the charge is in a band. If it is counted, then by HSE06's own states, at +1 and 0, (+1/0) lies 0.12 eV inside the conduction band. The energy of so spread an electron depends on the cell. At its one k-point, the perfect crystal's lowest empty level lies 0.45 eV above the conduction-band bottom, and the electron gains up to 0.11 eV by exchange with itself.", "Another form of this crystal is 4 meV per atom lower, so this one may be unstable to a distortion that this supercell can't hold."], "on_the_method": {"known_error": "Twenty donors' levels were 0.13 eV from measured ones on average, but the eight deeper than 0.1 eV were 0.3 off and the worst 1.2."}}, "run_times": {"this_property": ["Our DFT code, r²SCAN single point, 2 runs (12 atoms): 12 s (36 k-points) and 22 s (120 k-points) on 4 vCPUs (AMD EPYC).", "Our DFT code, r²SCAN single point with band energies (12 atoms, 80 k-points, bands at 141 k-points): 20 s on 16 vCPUs (AMD EPYC).", "Our DFT code, r²SCAN single point with band energies (12 atoms, 80 k-points, bands at 21 k-points): 25 s on 4 vCPUs (AMD EPYC).", "Our DFT code, HSE06 single point with band energies (12 atoms, 48 k-points, bands at 1 k-point): 3.1 min on 16 vCPUs (AMD EPYC).", "Our DFT code, r²SCAN single point with band energies (12 atoms, 70 k-points, bands at 4 k-points): 17 s on 4 vCPUs (AMD EPYC).", "Our DFT code, r²SCAN DFPT Γ-point phonons, permittivity and Born charges with their ground state (12 atoms, 80 k-points, further k-points of its own for the field's response): 2.4 min on 16 vCPUs (AMD EPYC).", "pydefect, finite-size charge corrections, 10 runs: 2 s each on 4 vCPUs (AMD EPYC), summing to 20 s.", "Its runs, timed or not, include those on the perfect crystal, and the semilocal search for the defect's structures."]}}